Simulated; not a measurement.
{"formula": "BiPS4", "space_group": "Ibca", "property": "the gap in a hybrid made for molecules, with unscreened exchange at long range", "method": {"name": "a long-range corrected hybrid, starting from the crystal as relaxed in r²SCAN+rVV10", "program": "dft", "settings": {"hybrid": "LC-wPBE"}, "run_in": "LC-ωPBE", "as_run": ["The DFT code calculated the crystal as relaxed in r²SCAN+rVV10, with no atom moved, in LC-ωPBE, which has no exact exchange at short range and 100% at long range, on PBE."], "in_general": "CAM-B3LYP (Yanai et al., 2004) and LC-ωPBE (Vydrov and Scuseria, 2006) lack a crystal's screening. Spin–orbit coupling and zero-point motion are left out. Allowing for those, in our tests CAM-B3LYP's gaps were 1 to 3 eV too wide in semiconductors and main-group oxides, and LC-ωPBE's 4 to 5, reaching 5 and 7 with partly filled d shells. CAM-B3LYP was within about 1 eV in alkali halides and alkaline-earth fluorides. The DFT code gives the levels and the moments. Our own scripts find the band edges, taking levels between the k-mesh's points from a like hybrid of shorter range.", "caveats": ["Spin–orbit coupling, which is left out, may narrow this gap. In our tests on 266 insulators with bismuth, pooled over methods from PBE and r²SCAN to hybrids and G₀W₀, it took 0.45 eV off the gap in the median, and up to 1.7."]}, "notes": ["The DFT code calculated the crystal as relaxed in r²SCAN+rVV10, with no atom moved, in LC-ωPBE, which has no exact exchange at short range and 100% at long range, on PBE."], "structure": {"cell": {"a": 11.058, "b": 10.6, "c": 19.535}, "sites": [["Bi", "8e", 0, 0.25, 0.1059], ["Bi", "8e", 0, 0.25, 0.3624], ["P", "8c", 0.0366, 0, 0.25], ["P", "8d", 0.25, 0.2814, 0], ["S", "16f", 0.0707, 0.0046, 0.6646], ["S", "16f", 0.0958, 0.1108, 0.4964], ["S", "16f", 0.1409, 0.1584, 0.2578], ["S", "16f", 0.2404, 0.1738, 0.0864]], "relaxed_in": "r²SCAN+rVV10", "starting_structure": "a measured one from the Crystallography Open Database"}, "values": {"band_gap_by_LC-ωPBE_in_eV": 6.76}, "notes_on_the_results": {"notes": ["Band gap (LC-ωPBE): 6.76 eV, indirect, from Γ to the zone-boundary point k = (0, 0, 1). The least direct gap is 6.86 eV, at the zone-boundary point k = (0, 0, 1). Spin–orbit coupling, which is left out, may narrow this gap. In our tests on 266 insulators with bismuth, pooled over methods from PBE and r²SCAN to hybrids and G₀W₀, it took 0.45 eV off the gap in the median, and up to 1.7. r²SCAN+rVV10's own gap is 1.78 eV, and direct. Here k is in the reciprocal axes of the conventional cell."]}, "run_times": {"this_calculation": ["LC-ωPBE single point (48 atoms, 9 k-points): 4.7 min on 32 vCPUs (AMD EPYC).", "The DFT code, double-range-separated hybrid single point with band energies (48 atoms, 9 k-points, bands at 6 k-points): 5.4 min on 32 vCPUs (AMD EPYC).", "Together these used 5.4 vCPU-hours."]}}